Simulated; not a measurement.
{"formula": "Ag2Al2Te3S", "space_group": "C2", "property": "point defect", "of": {"defect": "Dy on Ag's site"}, "method": {"name": "r²SCAN+rVV10 supercell at one k-point, searched from several starting structures in PBEsol, corrected for its size, and set against HSE06's band edges, with the 4f electrons of Dy held in the core, as many as Dy³⁺ has", "program": "VASP 6.6.1, with our DFT code for the band edges and the permittivity, and pydefect 0.10.1 for the correction", "known_error": "This sort of defect wasn't checked systematically, but donors' levels deeper than 0.1 eV were 0.4 eV from measured ones on average, and anion vacancies' 0.6 eV; any level at which the 4f shell of Dy gains or loses an electron is missing, and so is any charge that needs one; formation energies were 0.5 eV off for Schottky and Frenkel pairs, nearly all in halides, and a like calculation of neutral oxygen vacancies was 0.8 eV off."}, "notes": ["Charges from +2 to −4 were calculated, in a supercell of 48 atoms whose images lie 11.5 Å apart. There, at one mean-value k-point, away from Γ, VASP relaxed 27 defect structures with PBEsol, and then, with r²SCAN+rVV10, the best at each charge that the defect held. A relaxation stops, often at its first step in the second functional, once it is predicted to gain under 4 meV more in the first or 8 meV in the second, and that gain is counted. One that runs out of steps may have up to 50 meV left. The size correction (after Kumagai and Oba) uses a static permittivity of 8.9 to 9.5 by axis.", "Only the nearest neighbours are listed, so longer bonds may be left out.", "The remaining notes are on the crystal's structure and ground state.", "r²SCAN+rVV10 puts Cu's and Ag's filled d levels too high, so such a compound's gap is typically 0.6 to 1.1 eV too narrow, and can close."], "caution": "Some of these results are doubtful; see the notes after them.", "values": {"stable_charges": null, "transition_levels": null, "formation_energy_with_fermi_level_at_valence_band_top_eV": null, "formation_energy_with_fermi_level_in_mid_gap_eV": null}, "structure": {"cell": {"a": 12.931, "b": 6.252, "c": 6.12, "beta": 116.75}, "sites": [["Ag", "4c", 0.1121, 0, 0.8313], ["Al", "4c", 0.1183, 0.4647, 0.3849], ["Te", "2a", 0, 0.7032, 0], ["Te", "4c", 0.2476, 0.2207, 0.2635], ["S", "2b", 0, 0.2751, 0.5]], "relaxed_in": "r²SCAN+rVV10", "starting_structure": "a calculated one, made by putting other elements into a structure from the Materials Project or the Crystallography Open Database and relaxing it with the learned potential PET-OMat"}, "ground_state": {"method": "r²SCAN+rVV10", "program": "our DFT code", "energy_above_hull_meV_per_atom": 37, "magnetic_order": "none"}, "notes_on_the_results": {"notes": ["The band edges are HSE06's, by our DFT code, 2.2 eV apart. Aligned by the mean electrostatic potential, HSE06's valence-band top lies 0.35 eV below r²SCAN+rVV10's, and its conduction-band bottom 0.12 eV above r²SCAN+rVV10's, whose gap is 1.69 eV with the supercell's settings. These values leave out spin–orbit coupling, which narrows the ground state's gap by 0.09 eV. Unless it is said below, a deep level stays put while those edges move, so its depth changes by that edge's shift.", "The defect's levels aren't settled, since at a charge of −2, −3 and −4 the whole cell rearranged. Started from the same rearrangement, the perfect supercell gains nothing that matters in PBEsol, so the rearrangement is the defect's own, and reaches too far for this cell.", "The study goes on without counting those runs of the defect, so none of the numbers below is settled. That leaves no calculated state at a charge of −3 and −4, though one there may be stable. It may lie far lower, so any formation energy below may be far too high, and any charge beyond those that were calculated is a guess. As the Fermi level rises through the gap, the defect's charge goes from +2 to +1, then 0. (+2/+1) lies 1.29 eV above the valence-band top and 0.86 eV below the conduction-band bottom. (+1/0) lies 1.47 eV above the valence-band top and 0.68 eV below the conduction-band bottom.", "At a charge of +2, it has 1 S at 2.63 Å and 3 Te at 2.96 to 3.05 Å, where Ag had 1 S at 2.55 Å and 3 Te at 2.76 to 2.82 Å, and lies 0.7 Å off the site. At a charge of +1, with one unpaired electron and 65% of the atoms' spin on one Dy, it has 1 S at 2.69 Å, 5 Te at 2.91 to 3.50 Å and 1 Ag at 3.26 Å, where Ag had 1 S at 2.55 Å and 3 Te at 2.76 to 2.82 Å, and lies 1.2 Å off the site. At a charge of 0, it has 1 S at 2.76 Å, 5 Te at 2.91 to 3.64 Å, 1 Al at 2.98 Å and 1 Ag at 3.19 Å, where Ag had 1 S at 2.55 Å and 3 Te at 2.76 to 2.82 Å, and lies 1.3 Å off the site, and one Te atom has moved 0.8 Å away from the defect's site.", "Formation energy, not settled: 2.73 eV with the Fermi level in mid-gap (0.57 eV at the valence-band top and 3.34 eV at the conduction-band bottom), under the conditions of growth that favour the defect most, with chemical potentials, counted from the elements at 0 K, of −4.12 eV for Dy and 0.00 eV for Ag, in equilibrium with elemental Ag, solid Ag₂Te from the Materials Project, solid Al₂S₃ from the Materials Project, solid AgAlTe₂ from the Materials Project and solid Dy₃Al₅S₁₂ from OQMD. These energies put the crystal 37 meV per atom above its competing phases of other formulas, so it is taken as level with them, which narrows the chemical potentials' range or fixes them.", "At a charge of +1 the defect can capture a hole from the valence-band top, which frees 1.29 eV. Its luminescence isn't settled, since its levels aren't, so these numbers are only for information. The atoms then move, by 10.2 amu^½ Å in mass-weighted distance, and give 0.38 eV to phonons, so the emission peaks at 0.92 eV. Of that relaxation, 0.02 eV is the correction for the cell's size, mostly for the ions' polarisation beyond it. The motion and its forces are only those within the cell. By the forces that set off that motion, the phonons' mean energy is 21 meV, and so the Huang–Rhys factor is 18. That makes the band 0.21 eV wide at half its height in the cold, and 0.34 eV at 300 K. The two states' parabolas cross 0.56 eV up, which is the classical barrier to capture without light. Any error in HSE06's gap passes into these energies.", "At a charge of −2, −3 and −4 at least one starting structure didn't settle, or rearranged the whole cell, and is left out. The 4f electrons of Dy are held in the core, so any band edge, level or trapping that they would bring is left out.", "These further numbers aren't settled. States at a charge of −2, −3 and −4 aren't counted, since the whole cell rearranged. If they are counted, then by r²SCAN+rVV10's own states, at +2, +1, 0, −1, −2, −3 and −4, the uncounted state at a charge of −2 misses being stable by 0.15 eV, the uncounted state at a charge of −3 misses being stable by 1.40 eV and the uncounted state at a charge of −4 misses being stable by 1.29 eV. A carrier in a wide orbital is counted from its band edge there, and moves with it from r²SCAN to HSE06. The energy of so spread an electron depends on the cell. At its one k-point, the perfect crystal's lowest empty level lies 0.65 eV above the conduction-band bottom."]}, "run_times": {"this_property": ["Our DFT code, r²SCAN single point, 2 runs (8 atoms): 8 s (48 k-points) and 11 s (180 k-points) on 4 vCPUs.", "Our DFT code, r²SCAN single point with band energies, 3 runs (8 atoms): from 8 s (48 k-points, bands at 5 k-points) to 20 s (48 k-points, bands at 106 k-points) on 4 vCPUs, summing to 36 s.", "Our DFT code, HSE06 single point with band energies (8 atoms, 50 k-points, bands at 4 k-points): 2.2 min on 16 vCPUs (AMD EPYC).", "Our DFT code, r²SCAN DFPT Γ-point phonons, permittivity and Born charges with their ground state (8 atoms, 72 k-points, further k-points of its own for the field's response): 76 s on 16 vCPUs (Intel Xeon).", "pydefect, finite-size charge corrections, 31 runs: 2 to 3 s each on 4 vCPUs, summing to 64 s.", "Its runs, timed or not, include those on the perfect crystal, and any on an element, but not those behind its hull of competing phases."]}}